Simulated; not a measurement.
{"formula": "NbRuRhIr", "space_group": "Pmmm", "property": "electric field gradients and quadrupole couplings", "method": {"name": "r²SCAN", "program": "dft", "known_error": "These runs use's own PAW data, which differ from the ground state's."}, "notes": ["The gradients are for atoms at rest. Vzz is the tensor's principal value of largest size. A coupling is the size of eQVzz/h, for the isotope's tabulated quadrupole moment Q (Stone, IAEA, INDC(NDS)-0833, 2021).", "Spin–orbit coupling is left out, which can move the gradients at and beside Ir. In our tests it moved some heavy elements' by next to nothing, and Bi's in Bi₂Se₃ by over half."], "caution": "Some of these results are doubtful; see the notes after them.", "structure": {"cell": {"a": 3.871, "b": 3.864, "c": 3.898}, "sites": [["Nb", "1a", 0, 0, 0], ["Ru", "1f", 0.5, 0.5, 0], ["Rh", "1g", 0, 0.5, 0.5], ["Ir", "1d", 0.5, 0, 0.5]], "relaxed_in": "r²SCAN", "starting_structure": "a calculated one from the Alexandria database"}, "values": {"sites": {"Nb": {"Vzz_1e21_V_per_m2": 1.2, "asymmetry": 0.74, "isotope": "93Nb", "quadrupole_coupling_size_MHz": 9.26, "highest_NQR_line_MHz": 1.47}, "Ru": {"Vzz_1e21_V_per_m2": -1.76, "asymmetry": 0.58, "isotope": "101Ru", "quadrupole_coupling_size_MHz": 19.6, "highest_NQR_line_MHz": 5.56}, "Rh": {"Vzz_1e21_V_per_m2": -1.85, "asymmetry": 0.38}, "Ir": {"Vzz_1e21_V_per_m2": -3.74, "asymmetry": 0.2, "Vzz_axis": "along b", "isotope": "191Ir", "quadrupole_coupling_size_MHz": 73.7, "highest_NQR_line_MHz": 37.1}}}, "ground_state": {"method": "r²SCAN", "program": "dft", "energy_above_hull_meV_per_atom": 3, "magnetic_order": "none"}, "notes_on_the_results": {"notes": ["By Löwdin's projections in the DFT code, Ir's d orbitals hold 7.87 electrons, and dxy + dx²−y² − (dxz + dyz)/2 − dz² is +0.03, with z along the axis of Vzz. These counts move charge from anions to cations, so they compare only between sites with like neighbours, and to about 0.03 electron. A positive imbalance makes Vzz more positive, but uneven p orbitals, which aren't counted, often outweigh it.", "The gradient at Ir is less sure than the known error says.", "At Nb, Ru and Rh, a coarser mesh of k-points may change the gradient by up to a quarter, or by 0.04 × 10²¹ V/m² where it is small."]}, "run_times": {"this_property": ["r²SCAN single point with electric field gradients (4 atoms, 17,424 k-points): 2.1 min on 4 vCPUs (Intel Xeon).", "r²SCAN single point with electric field gradients on a coarser k-mesh as a check (4 atoms, 6,750 k-points): 40 s on 4 vCPUs (Intel Xeon).", "r²SCAN single point (4 atoms, 3,456 k-points): 36 s on 4 vCPUs (AMD EPYC).", "Together these used 13 vCPU-minutes."]}}